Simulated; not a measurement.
{"formula": "RhZn2Ge2", "space_group": "C2/m", "property": "optical response and colour of a metal", "method": {"name": "r²SCAN", "program": "dft", "known_error": "In our tests on 21 metals, its reflectance near 633 nm missed the measured one by 4 percentage points in the median, but by 19 to 28 in copper, TiN and AuAl₂, and in an earlier test by 38 in VN."}, "notes": ["The spectrum is that of independent particles, without local fields or spin–orbit coupling. The free electrons' damping isn't calculated, but taken as 0.1 eV. The transitions between bands are smeared by 0.1 eV, and their lifetimes, which would smooth peaks and dips, are left out.", "A reflectance is a flat surface's at normal incidence, and the colour is that of its mirror reflection in daylight. They and ε are means over polarisations. The film is free-standing and has that mean ε, and the sunlight is AM1.5G. The sphere is far smaller than the wavelength, and a value for a range is a mean over photon energy.", "The lowest plasmon is taken as the first energy at which ε₁ rises through zero with an ε₂ under 2, or under 5 if that zero is sharp. The strongest peak of energy loss can lie far higher. Over 8 eV ε₁ often grazes zero, so the plasmon can be many eV wide, and another zero could have counted. Its energy hasn't been tested against measurement."], "structure": {"cell": {"a": 9.35, "b": 3.335, "c": 11.352, "beta": 116.23}, "sites": [["Rh", "4i", 0.1222, 0, 0.3136], ["Zn", "4i", 0.1654, 0, 0.7066], ["Zn", "4i", 0.4298, 0, 0.1336], ["Ge", "4i", 0.141, 0, 0.0948], ["Ge", "4i", 0.3828, 0, 0.5275]], "relaxed_in": "r²SCAN", "starting_structure": "a calculated one from the Alexandria database"}, "values": {"unscreened_plasma_energy_of_free_electrons_eV": 4.77, "least_unscreened_plasma_energy_over_polarisations_eV": 3.32, "polarisation_of_plasmon_and_onset": "in the direction in which the crystal conducts best", "lowest_plasmon_eV": 16.92, "interband_onset_eV": null, "reflectance_percent": {"450 nm": 57, "550 nm": 60, "633 nm": 62, "650 nm": 62}, "permittivity_at_633_nm": {"ε1": -2.5, "ε2": 27}, "interband_ε2": {"0.5 eV": 49, "0.75 eV": 44, "1 eV": 49, "1.25 eV": 42, "1.5 eV": 34, "2 eV": 26, "3 eV": 19, "5 eV": 9.4}, "plasmonic_quality_−ε1/ε2_at_633_nm": 0.09, "colour_CIELAB": {"L*": 82, "a*": 1, "b*": 3, "C*": 3}, "sunlight_absorbed_by_an_opaque_piece_percent": 36, "daylight_through_a_10_nm_film_percent": 18, "width_of_hyperbolic_range_eV": 0.0, "absorption_of_a_small_sphere_in_water_um2_per_um3": {"400 to 700 nm": 12, "700 to 1350 nm": 3.4}, "mean_interband_ε2_from_800_to_2500_nm": 43}, "ground_state": {"method": "r²SCAN", "program": "dft", "energy_above_hull_meV_per_atom": 158, "magnetic_order": "none"}, "notes_on_the_results": {"notes": ["The free electrons' plasma energy is 4.77 eV (5.8 along b, 4.8 at 54° from a and 3.3 at 28° from c). The plasmon is given for light polarised in the direction in which the crystal conducts best. With the transitions between bands, the lowest plasmon lies at 16.92 eV, where that polarisation's ε₁ rises through zero and ε₂, with the free electrons' part, is 0.65.", "For light polarised in the direction in which the crystal conducts best, the ε₂ of the transitions between bands is already over 1 at 0.3 eV, the lowest energy that is looked at, so no onset is given. A clear window, in which it stays under 1 just above the plasmon, is looked for only where the plasmon lies under 5 eV.", "At 633 nm, by axis, ε is −12 + 30i at 46° from a, −6.8 + 20i along b and 11 + 32i at 20° from c. Depending on the polarisation, the reflectance runs from 57 to 68%, a contrast of 11 points.", "The absorption of a small sphere of it in water has no strong, clear peak between 0.5 and 5 eV, but rises to 57 μm² per μm³ by 5 eV. The sphere's plasmon needs ε₁ near −3.5 and a small ε₂.", "From 0.54 eV to 2.71 eV, ε₁ is negative for one polarisation and positive for another. But to count as hyperbolic it has to be larger in size than ε₂ in both, and no such range is 0.05 eV wide. Within that stretch it comes nearest at 1.05 eV, where ε is −35 + 52i along b and 21 + 33i at 31° from c."]}, "run_times": {"this_property": ["r²SCAN single point with independent-particle optics (10 atoms, 432 k-points, 130 bands, k·p interpolation between the k-points): 66 s on 16 vCPUs (Intel Xeon)."]}}